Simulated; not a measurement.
{"formula": "TiMn2", "space_group": "P6_3/mmc", "property": "magnetocrystalline anisotropy and orbital moments", "method": {"name": "r²SCAN with spin–orbit coupling, in the projected form, by second variation, summed by tetrahedra, without the spins' canting", "program": "dft", "known_error": "On 20 ferromagnetic metals in our tests, given their measured structures and orders, it had the measured easy direction for 16 and the anisotropy constant within a factor of two for 10, but another order can reverse its sign. r²SCAN has no unique form for spins that can tilt. On 60 random magnets with small cells, in the DFT code but with smearing, older PAW data and coarser k-meshes, the spin–orbit part in its multicollinear form, which we trust less, differed from the projected form's by a median of 21%, and had the other sign for 6."}, "notes": ["The anisotropy is for 0 K, and includes the dipolar energy. We haven't tested the orbital moments against measurements.", "The remaining notes are on the crystal's structure and ground state.", "r²SCAN can give a metal moments that are too large, or that the real one lacks, and can choose the wrong order."], "caution": "The crystal's structure or ground state is in some doubt; see the notes after the results.", "values": {"anisotropy_constant_MJ_per_m3": 0.38, "anisotropy_energy_meV_per_magnetic_atom": 0.05, "easy_axis": "a", "hard_axis": "c", "direction_is_clear_of_the_k_point_error": true, "orbital_moments_μB": {"spins along a": {"Ti": -0.007, "Mn1": 0.008, "Mn2": 0.004}, "spins along [120]": {"Ti": -0.006, "Mn1": 0.011, "Mn2": 0.005}}}, "structure": {"cell": {"a": 4.985, "c": 7.909}, "sites": [["Ti", "4f", "1/3", "2/3", 0.0696], ["Mn", "2a", 0, 0, 0], ["Mn", "6h", 0.8277, 0.6554, 0.25]], "relaxed_in": "r²SCAN", "starting_structure": "a measured one from the Crystallography Open Database"}, "ground_state": {"method": "r²SCAN", "program": "dft", "energy_above_hull_meV_per_atom": 0, "magnetic_order": "antiferromagnetic"}, "notes_on_the_results": {"notes": ["In the calculated order, spins are opposed in 2/3 of the Mn2–Mn2 pairs at 2.41 Å and in all of the Mn1–Mn2 pairs at 2.47 Å. An element's sites are numbered as they come in the structure. The real crystal's pattern can be another.", "Spin–orbit coupling is added to the collinear state by second variation. In r²SCAN the spin moments within atomic spheres are Ti ±0.49; Mn1 ±2.83; Mn2 ±2.87 and ±2.80 μB. The magnetic atoms are taken to be those of Mn1 and Mn2.", "The easiest direction is a. Spins along [120] cost 0.050 meV per magnetic atom more, and along c, the hardest, 0.081. The barrier between the first two is K = 0.378 MJ/m³, to within about 0.006 from the k-points and how they are summed. The order has less symmetry than the crystal, and this is for the domain whose spins are reversed by the shortest step along [110] and kept by that along a.", "In meV per magnetic atom, the energy along [120] less that along a is made of +0.006 from spin–orbit coupling in second variation with smearing, +0.001 from removing the smearing and +0.043 from the dipolar fields between the atoms (without a sample's shape). Half the change in each element's spin–orbit energy is Ti +0.004, Mn +0.002. That splits what two elements cause together equally between them, and would add up to the first part if second order were exact.", "Orbital moments are means over a site's atoms, projected on orthogonalised (Löwdin) atomic orbitals, in second variation, and positive where parallel to the atom's spin.", "The dipolar part is summed over the spin density of the run without spin–orbit coupling. It leaves out each atom's field on itself, taking an atom to be all the points that lie nearest to it. With touching spheres as the atoms, it would be +0.042 meV per magnetic atom, in place of +0.043.", "In its projected form, r²SCAN sees the spin density only along the direction that is being tested, so a tilt of the spins away from that direction has no exchange field. Symmetry lets the spins cant when they lie along some of these directions. The projected form leaves out the energy of that canting, which can exceed the whole anisotropy, and reverse its sign.", "The finest k-mesh has 1,024 points. The directions' energies are summed on it by tetrahedra, which have no smearing but converge more slowly with the k-mesh. The density, the spin and orbital moments and the elements' shares have a Gaussian smearing of 0.1 eV. The PAW data and the cutoff, of 528 eV, are the defaults of the DFT code.", "The remaining notes are on the crystal's structure and ground state.", "Its volume ends 6% larger than in the measured structure from which it began, which is beyond the usual error.", "In its magnetic order, a distortion strains the crystal by up to 1.7% and shifts atoms by up to 0.09 Å, which is averaged out in the structure that is given."]}, "run_times": {"this_property": ["r²SCAN single point (24 atoms, 128 k-points, spin-polarised): 26 s on 8 vCPUs (Intel Xeon).", "NumPy and SciPy, dipolar sum over the spin density: 7 s on 8 vCPUs (Intel Xeon).", "r²SCAN single point with force-theorem magnetic anisotropy, continued from the converged state (24 atoms, 128 k-points, 1,024-point k-mesh for the non-self-consistent bands, spin-polarised): 6.4 min on 8 vCPUs (Intel Xeon).", "Together these used 55 vCPU-minutes."]}}